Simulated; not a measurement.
{"formula": "C20H12ClFO2S", "space_group": "P-1", "property": "relaxed structure and formation energy", "method": {"name": "r²SCAN+rVV10", "program": "dft", "known_error": "On molecular and organic crystals with hydrogen in our tests, none with a Hubbard U, it put 14 formation energies 0.1 eV per atom below their measured enthalpies, and made volumes 5% too small, on average. Its competing phases and elements may have used any of our builds. Put on one zero, their energies agreed within 0.13 meV per atom in nine of ten, but about one magnetic run in fifty ended in another state."}, "notes": ["The hull is built from a list of measured and predicted phases of these elements, in the same method. Most of those were relaxed by a learned potential and then loosely by DFT, which in a few left the potential's cell as it was.", "The formation energy leaves out zero-point energy, which matters with so much hydrogen.", "The cohesive energy is relative to free atoms, and not to free molecules.", "An organic compound can lie far above the hull and still keep, since its bonds change only over high barriers.", "The groups are judged by their atoms' distances, and leave out bonds to metals.", "A label such as C1 counts that element's sites, in the structure's order.", "Our list of phases has no other structure of this formula, so none was compared.", "In a crystal of molecules, the gap in r²SCAN+rVV10 was typically 35 to 45% narrower than by G₀W₀ in our tests."], "structure": {"cell": {"a": 8.248, "b": 9.231, "c": 11.003, "alpha": 73.64, "beta": 84.69, "gamma": 72.71}, "sites": [["C", "2i", 0.0089, 0.4302, 0.2852], ["C", "2i", 0.0167, 0.9779, 0.1939], ["C", "2i", 0.0298, 0.9392, 0.715], ["C", "2i", 0.1097, 0.0509, 0.8632], ["C", "2i", 0.1116, 0.2914, 0.2647], ["C", "2i", 0.1154, 0.5287, 0.6191], ["C", "2i", 0.1244, 0.6347, 0.5008], ["C", "2i", 0.1459, 0.4954, 0.1053], ["C", "2i", 0.2009, 0.3307, 0.1473], ["C", "2i", 0.1984, 0.8867, 0.6781], ["C", "2i", 0.2048, 0.5825, 0.9959], ["C", "2i", 0.2299, 0.3776, 0.6452], ["C", "2i", 0.245, 0.591, 0.4117], ["C", "2i", 0.2787, 0.9975, 0.8285], ["C", "2i", 0.32, 0.2465, 0.0749], ["C", "2i", 0.3235, 0.916, 0.7359], ["C", "2i", 0.3262, 0.4985, 0.9258], ["C", "2i", 0.3557, 0.4404, 0.4418], ["C", "2i", 0.3513, 0.3318, 0.5571], ["C", "2i", 0.3809, 0.334, 0.9663], ["H", "2i", 0.0349, 0.7511, 0.4762], ["H", "2i", 0.0764, 0.1165, 0.9339], ["H", "2i", 0.1495, 0.9372, 0.1688], ["H", "2i", 0.161, 0.7099, 0.9662], ["H", "2i", 0.224, 0.2951, 0.736], ["H", "2i", 0.2532, 0.6714, 0.32], ["H", "2i", 0.2323, 0.8238, 0.6055], ["H", "2i", 0.3757, 0.0226, 0.8722], ["H", "2i", 0.3644, 0.1195, 0.1039], ["H", "2i", 0.3797, 0.5596, 0.8403], ["H", "2i", 0.4426, 0.216, 0.5781], ["H", "2i", 0.4553, 0.878, 0.7076], ["O", "2i", 0.0287, 0.5549, 0.1876], ["O", "2i", 0.2989, -0.0034, 0.3284], ["S", "2i", 0.1318, 0.0974, 0.3613], ["Cl", "2i", 0.4639, 0.7653, 0.1236], ["F", "2i", 0.4733, 0.3979, 0.355]], "relaxed_in": "r²SCAN+rVV10", "before_relaxation": {"source": "a measured one from the Crystallography Open Database", "space_group": "P-1", "cell": {"a": 8.255, "b": 9.471, "c": 11.491, "alpha": 71.4, "beta": 81.71, "gamma": 71.91}, "sites": [["C", "2i", 0.0071, 0.4277, 0.2838], ["C", "2i", 0.0211, 0.9825, 0.202], ["C", "2i", 0.0321, 0.9369, 0.7119], ["C", "2i", 0.0993, 0.0478, 0.851], ["C", "2i", 0.1061, 0.2914, 0.2645], ["C", "2i", 0.1169, 0.5299, 0.6199], ["C", "2i", 0.1186, 0.6293, 0.501], ["C", "2i", 0.1461, 0.4911, 0.1044], ["C", "2i", 0.1984, 0.3298, 0.1474], ["C", "2i", 0.203, 0.888, 0.6767], ["C", "2i", 0.2069, 0.5758, 0.995], ["C", "2i", 0.2362, 0.3845, 0.647], ["C", "2i", 0.2355, 0.5845, 0.4116], ["C", "2i", 0.2696, 0.9983, 0.8176], ["C", "2i", 0.3176, 0.2461, 0.0777], ["C", "2i", 0.3219, 0.919, 0.7308], ["C", "2i", 0.3269, 0.4928, 0.9268], ["C", "2i", 0.3499, 0.4397, 0.4431], ["C", "2i", 0.3537, 0.3383, 0.5585], ["C", "2i", 0.3803, 0.3308, 0.9689], ["H", "2i", 0.0384, 0.7292, 0.4812], ["H", "2i", 0.0645, 0.103, 0.9105], ["H", "2i", 0.1389, 0.9485, 0.1794], ["H", "2i", 0.1679, 0.686, 0.9679], ["H", "2i", 0.2368, 0.3158, 0.728], ["H", "2i", 0.2366, 0.6521, 0.3303], ["H", "2i", 0.2379, 0.834, 0.6163], ["H", "2i", 0.3519, 0.0191, 0.8548], ["H", "2i", 0.3542, 0.1358, 0.1037], ["H", "2i", 0.3734, 0.5459, 0.851], ["H", "2i", 0.4349, 0.2389, 0.5773], ["H", "2i", 0.4398, 0.8857, 0.7081], ["O", "2i", 0.0287, 0.5515, 0.186], ["O", "2i", 0.291, 0.0015, 0.3346], ["S", "2i", 0.1203, 0.1007, 0.3619], ["Cl", "2i", 0.465, 0.7692, 0.119], ["F", "2i", 0.4636, 0.3954, 0.3546]]}}, "values": {"formation_energy_eV_per_atom": -0.099, "energy_above_hull_meV_per_atom": 268, "cohesive_energy_eV_per_atom": 5.32, "band_gap_eV": 2.56, "gap_is_direct": false, "least_direct_gap_eV": 2.66, "density_g_per_cm3": 1.6, "volume_Å3_per_atom": 10.37, "magnetic_order": "none", "covalent_groups_of_non_metals_per_formula_unit": {"C20H12ClFO2S": 1}, "dimensions_of_bonding": 0, "is_polar": false, "nearest_neighbours_Å": {"C–H": 1.08, "C–F": 1.35, "C–O": 1.36, "C–C": 1.38, "O–S": 1.49, "C–Cl": 1.74}, "neighbours": {"C1 and C8": "1 O at 1.36 to 1.37 Å and 2 C at 1.38 to 1.45 Å", "C2, C4, C7, C10, C11, C12, C13, C14, C15, C16, C17 and C19": "1 H at 1.08 to 1.09 Å and 2 C at 1.38 to 1.40 Å (C–C–C 117 to 121°)", "C3 and C5": "2 C at 1.38 to 1.44 Å (107 to 122° apart) and 1 S at 1.77 to 1.80 Å", "C6 and C9": "3 C at 1.40 to 1.45 Å", "C18": "1 F at 1.35 Å and 2 C at 1.38 Å", "C20": "2 C at 1.39 and 1.40 Å (123° apart) and 1 Cl at 1.74 Å", "H1, H2, H3, H4, H5, H6, H7, H8, H9, H10, H11 and H12": "1 C at 1.08 to 1.09 Å", "O1": "2 C at 1.36 and 1.37 Å (108° apart)", "O2": "1 S at 1.49 Å", "S": "1 O at 1.49 Å and 2 C at 1.77 and 1.80 Å", "Cl": "1 C at 1.74 Å", "F": "1 C at 1.35 Å"}, "lowest_mixture_of_other_formulas": [{"formula": "C", "share_of_atoms": 0.5}, {"formula": "CH4", "space_group": "I-43m", "share_of_atoms": 0.203, "formation_energy_eV_per_atom": -0.258, "structure_is_from": "the Materials Project"}, {"formula": "(H3O)Cl", "space_group": "R3m", "share_of_atoms": 0.135, "formation_energy_eV_per_atom": -0.969, "structure_is_from": "the Materials Project"}, {"formula": "(H3O)F", "space_group": "Pnma", "share_of_atoms": 0.135, "formation_energy_eV_per_atom": -1.363, "structure_is_from": "the Materials Project"}, {"formula": "S", "share_of_atoms": 0.027}], "energy_above_that_mixture_meV_per_atom": 268}, "measured": ["Measured at 173 K: a = 8.255 Å, b = 9.471 Å, c = 11.491 Å, α = 71.40°, β = 81.71° and γ = 71.91° (Choi et al., Acta Crystallographica E, 2011; COD 2229204). The relaxed volume is 5.1% smaller. In the measured cell, the relaxed fractional coordinates put every atom but H within 0.19 Å of its measured place, and every H within 0.37 Å. A measured place of H is often rough, above all where it was found with X-rays, which hardly see H and put it too near the atom that it is bonded to."], "notes_on_the_results": {"notes": ["DFT reaches this structure both by itself and after a learned potential has taken the relaxation's first steps. No distortion of lower symmetry was looked for, except any that an order of spins or orbitals brings, so the crystal may be unstable against one.", "Its volume ends 5% smaller than in the measured structure from which it began. The calculation leaves out thermal and zero-point expansion.", "The strongest bonds, judged by their lengths, form separate C₂₀H₁₂O₂SClF groups, and the shortest contact between those is H–H at 2.15 Å. Between atoms other than H it is C–F at 3.24 Å.", "The formation energy is relative to graphite, H₂ molecules, O₂ molecules, orthorhombic S₈, Cl₂ molecules and F₂ molecules.", "No moments survive from a start with parallel spins.", "The band gap is indirect, from Γ to the zone-boundary point k = (0, 0.5, 0.5). The least direct gap lies at the zone-boundary point k = (0, 0.5, 0). Here k is in the reciprocal axes of the conventional cell."]}, "run_times": {"relaxation_and_ground_state": ["The learned potential PET-MAD, first guess at the structure, which DFT may not use (74 atoms): 58 s on 4 vCPUs (AMD EPYC).", "r²SCAN+rVV10 single point, 2 runs (74 atoms, 12 k-points, spin-polarised): 39 to 42 s each on 16 vCPUs (Intel Xeon).", "r²SCAN+rVV10 relaxation, 4 runs (74 atoms): from 17 s (18 k-points, 2 steps) to 79 s (12 k-points, 15 steps) on 16 vCPUs (Intel Xeon), summing to 3.5 min.", "r²SCAN+rVV10 single point with band energies, 3 runs (74 atoms, 18 k-points): from 18 s (bands at 15 k-points) to 91 s (bands at 94 k-points) on 16 vCPUs, summing to 2.8 min.", "Together these used 2.1 vCPU-hours."]}}